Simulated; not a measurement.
{"formula": "Ga4GeS7", "space_group": "Pc", "property": "piezoelectric response", "method": {"name": "r²SCAN, from the Berry phases and stresses of strained cells, the Born charges and the vibrations at Γ, at 0 K", "program": "dft", "known_error": "In our tests of r²SCAN on three crystals like wurtzite, d₃₃ was 2 to 20% from the measured one, and a soft crystal's coefficients, or those whose electrons' and atoms' parts largely cancel, can be much further off."}, "notes": ["The coefficients are the independent ones of one domain, in Voigt's notation, with x along a and y in the plane of a and b. e is for a held strain, and d for a free crystal. Both change sign in the inverted crystal.", "The remaining notes are on the crystal's structure and ground state.", "The gap in r²SCAN is typically 20 to 30% too narrow, by our tests."], "values": {"largest_longitudinal_e_C_per_m2": 0.27, "largest_longitudinal_d_pC_per_N": 5.8, "largest_shear_d_pC_per_N": 7.1, "size_of_hydrostatic_d_pC_per_N": 4.5, "largest_longitudinal_g_mV_m_per_N": 47.6, "largest_thickness_coupling_k2_percent": 1.0, "largest_shear_thickness_coupling_k2_percent": 0.9, "largest_clamped_film_e31f_C_per_m2": 0.2, "largest_harvesting_figure_GPa": 0.28, "e_C_per_m2": {"e11": 0.04, "e12": 0.04, "e13": 0.04, "e15": 0.09, "e24": -0.02, "e26": 0.01, "e31": 0.19, "e32": 0.12, "e33": 0.17, "e35": 0.07}, "d_pC_per_N": {"d11": 0.3, "d12": 0.4, "d13": 0.6, "d15": 6.6, "d24": -1.0, "d26": 0.5, "d31": 1.5, "d32": 1.0, "d33": 1.8, "d35": 5.5}, "elastic_constants_GPa": {"C11": 97.2, "C12": 19.4, "C13": 13.3, "C22": 65.3, "C23": 17.8, "C33": 83.6, "C44": 21.2, "C55": 14.7, "C66": 17.1, "C15": -1.2, "C25": -0.4, "C35": -3.5, "C46": -0.6}}, "structure": {"cell": {"a": 7.221, "b": 6.451, "c": 12.467, "beta": 107.14}, "sites": [["Ga", "2a", 0, 0.0748, 0], ["Ga", "2a", 0.2566, 0.4228, 0.5094], ["Ga", "2a", 0.3794, 0.2497, 0.2459], ["Ga", "2a", 0.5153, 0.0823, 0.0035], ["Ge", "2a", 0.8726, 0.3213, 0.223], ["S", "2a", 0.0976, 0.0572, 0.1937], ["S", "2a", 0.2206, 0.2492, 0.9305], ["S", "2a", 0.3569, 0.4192, 0.6951], ["S", "2a", 0.4866, 0.2566, 0.4415], ["S", "2a", 0.6151, 0.0608, 0.1971], ["S", "2a", 0.7324, 0.2665, 0.95], ["S", "2a", 0.9668, 0.2579, 0.4321]], "relaxed_in": "r²SCAN", "starting_structure": "a guess, made by putting other elements into another crystal's structure, and relaxing or resizing it with learned potentials"}, "ground_state": {"method": "r²SCAN", "program": "dft", "energy_above_hull_meV_per_atom": 7, "magnetic_order": "none"}, "notes_on_the_results": {"notes": ["The longitudinal e is largest in size along (x, y, z) = (0.64, 0.00, 0.77), at +0.27 C/m². Of that, −0.01 comes from the electrons with the atoms held, and +0.28 from the atoms' shifts, to which the vibration at 70 cm⁻¹ (73% S and 19% Ge, by kinetic energy) gives +0.18.", "A plate's most nearly longitudinal thickness vibration has a coupling k² of up to 1.0%, with the plate's normal along (x, y, z) = (0.67, 0.00, 0.75). Along it, the static permittivity with the cell held is 14.0, and the stiffness against stretching is 61 GPa. A shear thickness vibration's k² is up to 0.9%, with the normal along (x, y, z) = (0.98, 0.00, 0.20). Its motion is along (x, y, z) = (−0.05, 0.00, 1.00), with an e of 0.11 C/m² in size and a stiffness at zero field of 15.7 GPa. The static permittivity along that normal is 10.6.", "In a film that its substrate holds in the plane, the transverse coefficient e₃₁,f, which is the charge on its faces for a stretch in the plane, is up to 0.20 C/m² in size, with the film's normal along (x, y, z) = (−0.14, 0.00, 0.99). With that normal, e₃₁,f is +0.20 C/m² for a stretch along (x, y, z) = (0.99, 0.00, 0.14), against +0.09 for one across that. Of the +0.20, +0.25 comes from the electrons with the atoms held, and −0.05 from the atoms' shifts. The harvesting figure e₃₁,f²/ε is up to 0.28 GPa, with the normal along (x, y, z) = (−0.15, 0.00, 0.99), where the film's relative permittivity is 15.8.", "In size, the largest longitudinal d is 5.8 pC/N, along (x, y, z) = (0.68, 0.00, 0.73). The largest voltage coefficient g of a plate with electrodes on its faces, which is d over the free crystal's permittivity, both along its normal, is 47.6 mV m/N, along (x, y, z) = (0.76, 0.00, 0.65). The largest shear coefficient of any cut is 7.1 pC/N in size, with the field along (x, y, z) = (0.99, 0.00, 0.16), and the shear in a plane that contains the field. The hydrostatic coefficient, which is the polarisation that an equal pressure on all sides gives, is 4.5 pC/N in size."]}, "run_times": {"this_property": ["r²SCAN DFPT Γ-point phonons, permittivity and Born charges with their ground state (24 atoms, 36 k-points, further k-points of its own for the field's response): 1.7 min on 16 vCPUs (AMD EPYC).", "r²SCAN single point with Berry-phase polarisation, 5 runs (24 atoms, 32 k-points): 17 to 21 s each on 4 vCPUs (AMD EPYC), summing to 95 s.", "r²SCAN single point with Berry-phase polarisation, 4 runs (24 atoms, 32 k-points): 9 to 19 s each on 16 vCPUs, summing to 51 s.", "Together these used 47 vCPU-minutes."]}}